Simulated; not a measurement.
{"formula": "KCaF3", "space_group": "Pnma", "property": "point defect", "of": {"defect": "Nd on Ca's site"}, "method": {"name": "HSE06 supercell at one k-point, with the atoms held where r²SCAN left them after a search in PBEsol, and corrected for its size, with the 4f electrons of Nd held in the core, as many as Nd³⁺ has", "program": "VASP 6.6.1, with our DFT code for the band gap and the permittivities, and pydefect 0.10.1 for the correction", "known_error": "This sort of defect wasn't checked systematically, but donors' levels deeper than 0.1 eV were 0.3 eV from measured ones on average, and anion vacancies' 0.5 eV; any level at which the 4f shell of Nd gains or loses an electron is missing, and so is any charge that needs one."}, "notes": ["Charges from +1 to −1 were calculated, in a supercell of 80 atoms whose images lie 12.2 Å apart. There, at one mean-value k-point, away from Γ, VASP relaxed twelve defect structures with PBEsol, and then, with r²SCAN, the best at each charge that the defect held. A relaxation stops, often at its first step in the second functional, once it is predicted to gain under 4 meV more in the first or 8 meV in the second, and that gain is counted. One that runs out of steps may have up to 50 meV left. The size correction (after Kumagai and Oba) uses a static permittivity of 7.2 to 10.0 by axis.", "The 4f electrons of Nd are held in the core, so any band edge, level or trapping that they would bring is left out.", "Only the nearest neighbours are listed, so longer bonds may be left out.", "The remaining notes are on the crystal's structure and ground state.", "The gap of a halide in r²SCAN is typically 25 to 35% too narrow, by our tests."], "caution": "Some of these results are doubtful; see the notes after them.", "structure": {"cell": {"a": 6.227, "b": 8.697, "c": 6.113}, "sites": [["K", "4c", 0.0422, 0.25, 0.4891], ["Ca", "4a", 0, 0, 0], ["F", "4c", 0.4719, 0.25, 0.5831], ["F", "8d", 0.2096, 0.5443, 0.708]], "relaxed_in": "r²SCAN", "starting_structure": "a calculated one from the Materials Project"}, "values": {"host_band_gap_eV": 8.96, "stable_charges": [1, 0, -1], "transition_levels": [{"charges": "+1/0", "above_valence_band_eV": 8.26, "below_conduction_band_eV": 0.7}, {"charges": "0/-1", "above_valence_band_eV": 8.62, "below_conduction_band_eV": 0.35}]}, "ground_state": {"method": "r²SCAN", "program": "our DFT code", "energy_above_hull_meV_per_atom": 1, "magnetic_order": "none"}, "notes_on_the_results": {"notes": ["VASP then ran HSE06 on three of the defect's structures and on the perfect cell, with the atoms held. Those are the states that were stable in r²SCAN or might become so, and the hybrid hasn't tested any other charge. The valence-band top is the perfect cell's highest level, moved by r²SCAN's step from its k-point to the true top, and the gap of 9.0 eV is HSE06's by our DFT code.", "As the Fermi level rises through the gap, the defect's charge goes from +1 to 0, then −1. (+1/0) lies 8.26 eV above the valence-band top and 0.70 eV below the conduction-band bottom. (0/−1) lies 8.62 eV above the valence-band top and 0.35 eV below the conduction-band bottom.", "Counting from the valence-band top, the study from r²SCAN's energies, in the same gap, has (+1/0) at 8.05 eV; (0/−1) at 8.51 eV.", "At a charge of +1, it has 6 F at 2.27 Å, where Ca had 6 F at 2.24 Å. At a charge of 0, with one unpaired electron and 71% of the atoms' spin on one Nd and one K, it has 6 F at 2.28 to 2.35 Å, where Ca had 6 F at 2.24 Å, and one F atom has moved 1.3 Å off its site. At a charge of −1, it has 6 F at 2.30 to 2.40 Å, where Ca had 6 F at 2.24 Å, and one F atom has moved 1.5 Å off its site.", "In the study in r²SCAN, the last electron at a charge of −1 is bound hardly more deeply, if at all, than one that traps itself in the perfect crystal, which gains 0.39 eV with its self-interaction avoided. So it may belong or pass to the host, and that charge may not be stable. HSE06 often makes so wide a gap too narrow, by a few tenths of an eV or, in the widest, by over 2 eV, so levels may lie further from one edge or both than is given, and one just inside the true gap may be missed.", "The remaining notes are on the crystal's structure and ground state.", "Learned potentials relaxed some other structures of this formula and put them higher, and DFT didn't calculate them, so one may still be lower."]}, "run_times": {"this_property": ["Our DFT code, r²SCAN single point (20 atoms, 36 k-points): 8 s on 4 vCPUs (AMD EPYC).", "Our DFT code, HSE06 single point with band energies (20 atoms, 3×3×3 k-mesh, bands at 2 k-points): 80 s on 16 vCPUs (AMD EPYC).", "Our DFT code, r²SCAN single point with band energies (20 atoms, 64 k-points, bands at 4 k-points): 18 s on 4 vCPUs (AMD EPYC).", "Our DFT code, r²SCAN DFPT Γ-point phonons, permittivity and Born charges with their ground state (20 atoms, 36 k-points, further k-points of its own for the field's response): 34 s on 16 vCPUs (AMD EPYC).", "pydefect, finite-size charge corrections, 13 runs: 2 to 3 s each on 4 vCPUs, summing to 29 s.", "Its runs, timed or not, include those on the perfect crystal, and the semilocal search for the defect's structures."]}}